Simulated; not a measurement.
{"material": "amorphous In₂O₃ on GaN", "family": "amorphous insulators on GaN and silicon carbide", "design": {"channel": "GaN", "host": "In", "guest": null, "share": 0.3, "nitrogen": 0}, "what": "one periodic stack of amorphous In₂O₃ and GaN(0001), with two interfaces", "formula": "Ga120In50H18N120O84", "method": "Quenched from the melt with the learned potential PET-MAD, and partly relaxed in r²SCAN with the channel's inner planes held. The barriers use this stack's line-up, HSE06 edges for the channel, and dielectric-dependent PBE0 edges for the vibrating glass. The channel is two mirrored halves, whose backs are capped with hydrogen and face each other across a gap.", "check_against_measurements": {"summary": "Barriers for holes were compared with 18 photoemission values from three groups, mostly of simple oxides on GaN. A change of insulator within one group's values was 0.63 eV off, against 1.03 eV for predicting no change, but among the metal oxides alone it was hardly better than predicting no change. Barriers for electrons failed the same check (1.6 eV off, no better than no change), and oxynitrides, the interface's own dipole and the other properties are unchecked.", "properties": {"barrier for holes": {"bar": "missed, with an error in a change of 0.63 eV, where 0.5 was allowed and predicting no change gives 1.03", "least_change_taken_as_resolved": "0.65 eV"}}, "failed": {"barrier for electrons": "an error in a change of 1.63 eV, against a bar of 0.50 and 1.60 for predicting no change"}}, "known_limit": "Against 12 measured cases on GaN and SiC, ten of this method's conduction edges were within about 0.8 eV, as often high as low. MgO's was about 3 eV too low, and that of an oxide of Al and Ti 1.5 eV too high. So a change in the barrier for electrons between insulators was no better than predicting none.", "caveats": ["By our own rule, a cell is partly crystallised if its cations' strongest Bragg peak is over half a perfect crystal's. Glassy ones have 0.15 to 0.4 of it, and some lie between.", "The hybrid's gaps of these glasses can miss those of real films by about 2 eV either way. Silica's is 9.9 eV against a measured 8.9 (Afanas'ev and Stesmans, 2000), and MgO's barriers on GaN are 2.3 eV for holes and 0.1 for electrons, against a measured 1.2 and 2.8 (Supardan and colleagues, 2019)."], "quench_ps": 13.8, "partly_crystallised": false, "strongest_bragg_peak_of_the_cations": 0.425, "barriers_ev": {"electrons": -1.945, "holes": 1.144}, "r2scan_gap_at_one_k_point_ev": 1.147, "largest_force_left_ev_angstrom": 0.115, "structure_from_learned_potential": {"lattice_angstrom": [[9.567, 5.524, 0.0], [-9.567, 5.524, 0.0], [0.0, 0.0, 47.851]], "sites_fractional": [["Ga", 0.0089, 0.5066, 0.5886], ["Ga", 0.1718, 0.8383, 0.5846], ["Ga", 0.0008, 0.0023, 0.5865], ["Ga", 0.1683, 0.3367, 0.5877], ["Ga", 0.3407, 0.6726, 0.5873], ["Ga", 0.3346, 0.1682, 0.5862], ["Ga", 0.5029, 0.5019, 0.5875], ["Ga", 0.6696, 0.8367, 0.5866], ["Ga", 0.5023, 0.006, 0.5875], ["Ga", 0.6702, 0.3357, 0.587], ["Ga", 0.8386, 0.6689, 0.5851], ["Ga", 0.8325, 0.1718, 0.5855], ["N", 0.1731, 0.6704, 0.5732], ["N", 0.3368, 0.0052, 0.572], ["N", 0.1668, 0.1692, 0.5735], ["N", 0.3359, 0.5028, 0.5739], ["N", 0.5045, 0.8379, 0.5733], ["N", 0.5023, 0.3356, 0.5734], ["N", 0.6692, 0.6686, 0.5734], ["N", 0.8359, 0.003, 0.5731], ["N", 0.6666, 0.1709, 0.5722], ["N", 0.8394, 0.5015, 0.5735], ["N", 0.0034, 0.8386, 0.5724], ["N", 0.0044, 0.3394, 0.5734], ["Ga", 0.1673, 0.6663, 0.5325], ["Ga", 0.3345, 0.0011, 0.532], ["Ga", 0.1666, 0.1671, 0.5326], ["Ga", 0.3335, 0.5003, 0.5329], ["Ga", 0.5004, 0.8341, 0.5326], ["Ga", 0.5005, 0.3336, 0.5326], ["Ga", 0.6665, 0.6667, 0.5325], ["Ga", 0.8336, 0.0003, 0.5324], ["Ga", 0.6661, 0.1671, 0.5322], ["Ga", 0.8344, 0.4994, 0.5327], ["Ga", 0.0005, 0.8344, 0.5319], ["Ga", 0.001, 0.3347, 0.5328], ["N", 0.0, 0.5, 0.5187], ["N", 0.1667, 0.8333, 0.5187], ["N", 0.0, 0.0, 0.5187], ["N", 0.1667, 0.3333, 0.5187], ["N", 0.3333, 0.6667, 0.5187], ["N", 0.3333, 0.1667, 0.5187], ["N", 0.5, 0.5, 0.5187], ["N", 0.6667, 0.8333, 0.5187], ["N", 0.5, 0.0, 0.5187], ["N", 0.6667, 0.3333, 0.5187], ["N", 0.8333, 0.6667, 0.5187], ["N", 0.8333, 0.1667, 0.5187], ["Ga", 0.0, 0.5, 0.4778], ["Ga", 0.1667, 0.8333, 0.4778], ["Ga", 0.0, 0.0, 0.4778], ["Ga", 0.1667, 0.3333, 0.4778], ["Ga", 0.3333, 0.6667, 0.4778], ["Ga", 0.3333, 0.1667, 0.4778], ["Ga", 0.5, 0.5, 0.4778], ["Ga", 0.6667, 0.8333, 0.4778], ["Ga", 0.5, 0.0, 0.4778], ["Ga", 0.6667, 0.3333, 0.4778], ["Ga", 0.8333, 0.6667, 0.4778], ["Ga", 0.8333, 0.1667, 0.4778], ["N", 0.1667, 0.6667, 0.4644], ["N", 0.3333, 1.0, 0.4644], ["N", 0.1667, 0.1667, 0.4644], ["N", 0.3333, 0.5, 0.4644], ["N", 0.5, 0.8333, 0.4644], ["N", 0.5, 0.3333, 0.4644], ["N", 0.6667, 0.6667, 0.4644], ["N", 0.8333, 1.0, 0.4644], ["N", 0.6667, 0.1667, 0.4644], ["N", 0.8333, 0.5, 0.4644], ["N", 0.0, 0.8333, 0.4644], ["N", 1.0, 0.3333, 0.4644], ["Ga", 0.1667, 0.6667, 0.4235], ["Ga", 0.3333, 1.0, 0.4235], ["Ga", 0.1667, 0.1667, 0.4235], ["Ga", 0.3333, 0.5, 0.4235], ["Ga", 0.5, 0.8333, 0.4235], ["Ga", 0.5, 0.3333, 0.4235], ["Ga", 0.6667, 0.6667, 0.4235], ["Ga", 0.8333, 1.0, 0.4235], ["Ga", 0.6667, 0.1667, 0.4235], ["Ga", 0.8333, 0.5, 0.4235], ["Ga", 0.0, 0.8333, 0.4235], ["Ga", 1.0, 0.3333, 0.4235], ["N", 0.0, 0.5, 0.4101], ["N", 0.1667, 0.8333, 0.4101], ["N", 0.0, 0.0, 0.4101], ["N", 0.1667, 0.3333, 0.4101], ["N", 0.3333, 0.6667, 0.4101], ["N", 0.3333, 0.1667, 0.4101], ["N", 0.5, 0.5, 0.4101], ["N", 0.6667, 0.8333, 0.4101], ["N", 0.5, 0.0, 0.4101], ["N", 0.6667, 0.3333, 0.4101], ["N", 0.8333, 0.6667, 0.4101], ["N", 0.8333, 0.1667, 0.4101], ["Ga", 0.0, 0.5, 0.3692], ["Ga", 0.1667, 0.8333, 0.3692], ["Ga", 0.0, 0.0, 0.3692], ["Ga", 0.1667, 0.3333, 0.3692], ["Ga", 0.3333, 0.6667, 0.3692], ["Ga", 0.3333, 0.1667, 0.3692], ["Ga", 0.5, 0.5, 0.3692], ["Ga", 0.6667, 0.8333, 0.3692], ["Ga", 0.5, 0.0, 0.3692], ["Ga", 0.6667, 0.3333, 0.3692], ["Ga", 0.8333, 0.6667, 0.3692], ["Ga", 0.8333, 0.1667, 0.3692], ["N", 0.1667, 0.6667, 0.3559], ["N", 0.3333, 1.0, 0.3559], ["N", 0.1667, 0.1667, 0.3559], ["N", 0.3333, 0.5, 0.3559], ["N", 0.5, 0.8333, 0.3559], ["N", 0.5, 0.3333, 0.3559], ["N", 0.6667, 0.6667, 0.3559], ["N", 0.8333, 1.0, 0.3559], ["N", 0.6667, 0.1667, 0.3559], ["N", 0.8333, 0.5, 0.3559], ["N", 0.0, 0.8333, 0.3559], ["N", 1.0, 0.3333, 0.3559], ["H", 0.3333, 1.0, 0.3346], ["H", 0.1667, 0.1667, 0.3346], ["H", 0.3333, 0.5, 0.3346], ["H", 0.5, 0.8333, 0.3346], ["H", 0.6667, 0.6667, 0.3346], ["H", 0.6667, 0.1667, 0.3346], ["H", 0.8333, 0.5, 0.3346], ["H", 0.0, 0.8333, 0.3346], ["H", 1.0, 0.3333, 0.3346], ["Ga", 0.9993, 0.4977, 0.0012], ["Ga", 0.1709, 0.8346, 0.0004], ["Ga", 0.0027, 0.9977, 0.9993], ["Ga", 0.168, 0.3331, 0.0017], ["Ga", 0.3353, 0.6658, 0.0001], ["Ga", 0.3345, 0.1642, 0.0009], ["Ga", 0.5021, 0.4992, 0.0016], ["Ga", 0.6706, 0.834, 0.9993], ["Ga", 0.503, 0.9999, 0.9986], ["Ga", 0.6663, 0.3335, 0.9977], ["Ga", 0.8326, 0.667, 0.9996], ["Ga", 0.8329, 0.1661, 0.0002], ["N", 0.1682, 0.6658, 0.0133], ["N", 0.3371, 0.9986, 0.0136], ["N", 0.1665, 0.1643, 0.0137], ["N", 0.3348, 0.5004, 0.0141], ["N", 0.5028, 0.8325, 0.0129], ["N", 0.5009, 0.3316, 0.0137], ["N", 0.6684, 0.6682, 0.0137], ["N", 0.8366, 0.9999, 0.0129], ["N", 0.6667, 0.1668, 0.013], ["N", 0.833, 0.5004, 0.0132], ["N", 0.0027, 0.833, 0.0133], ["N", 0.9993, 0.3318, 0.0141], ["Ga", 0.1671, 0.6667, 0.0541], ["Ga", 0.3344, 0.9997, 0.0541], ["Ga", 0.1664, 0.1659, 0.0542], ["Ga", 0.3337, 0.5004, 0.0545], ["Ga", 0.5007, 0.8336, 0.0537], ["Ga", 0.5007, 0.3329, 0.0541], ["Ga", 0.6673, 0.6674, 0.0542], ["Ga", 0.8339, 0.9999, 0.0538], ["Ga", 0.6663, 0.1669, 0.0536], ["Ga", 0.8326, 0.4998, 0.0538], ["Ga", 0.0004, 0.8334, 0.0539], ["Ga", 0.9996, 0.3329, 0.0545], ["N", 0.0, 0.5, 0.0677], ["N", 0.1667, 0.8333, 0.0677], ["N", 0.0, 0.0, 0.0677], ["N", 0.1667, 0.3333, 0.0677], ["N", 0.3333, 0.6667, 0.0677], ["N", 0.3333, 0.1667, 0.0677], ["N", 0.5, 0.5, 0.0677], ["N", 0.6667, 0.8333, 0.0677], ["N", 0.5, 0.0, 0.0677], ["N", 0.6667, 0.3333, 0.0677], ["N", 0.8333, 0.6667, 0.0677], ["N", 0.8333, 0.1667, 0.0677], ["Ga", 0.0, 0.5, 0.1086], ["Ga", 0.1667, 0.8333, 0.1086], ["Ga", 0.0, 0.0, 0.1086], ["Ga", 0.1667, 0.3333, 0.1086], ["Ga", 0.3333, 0.6667, 0.1086], ["Ga", 0.3333, 0.1667, 0.1086], ["Ga", 0.5, 0.5, 0.1086], ["Ga", 0.6667, 0.8333, 0.1086], ["Ga", 0.5, 0.0, 0.1086], ["Ga", 0.6667, 0.3333, 0.1086], ["Ga", 0.8333, 0.6667, 0.1086], ["Ga", 0.8333, 0.1667, 0.1086], ["N", 0.1667, 0.6667, 0.1219], ["N", 0.3333, 1.0, 0.1219], ["N", 0.1667, 0.1667, 0.1219], ["N", 0.3333, 0.5, 0.1219], ["N", 0.5, 0.8333, 0.1219], ["N", 0.5, 0.3333, 0.1219], ["N", 0.6667, 0.6667, 0.1219], ["N", 0.8333, 1.0, 0.1219], ["N", 0.6667, 0.1667, 0.1219], ["N", 0.8333, 0.5, 0.1219], ["N", 0.0, 0.8333, 0.1219], ["N", 1.0, 0.3333, 0.1219], ["Ga", 0.1667, 0.6667, 0.1628], ["Ga", 0.3333, 1.0, 0.1628], ["Ga", 0.1667, 0.1667, 0.1628], ["Ga", 0.3333, 0.5, 0.1628], ["Ga", 0.5, 0.8333, 0.1628], ["Ga", 0.5, 0.3333, 0.1628], ["Ga", 0.6667, 0.6667, 0.1628], ["Ga", 0.8333, 1.0, 0.1628], ["Ga", 0.6667, 0.1667, 0.1628], ["Ga", 0.8333, 0.5, 0.1628], ["Ga", 0.0, 0.8333, 0.1628], ["Ga", 1.0, 0.3333, 0.1628], ["N", 0.0, 0.5, 0.1762], ["N", 0.1667, 0.8333, 0.1762], ["N", 0.0, 0.0, 0.1762], ["N", 0.1667, 0.3333, 0.1762], ["N", 0.3333, 0.6667, 0.1762], ["N", 0.3333, 0.1667, 0.1762], ["N", 0.5, 0.5, 0.1762], ["N", 0.6667, 0.8333, 0.1762], ["N", 0.5, 0.0, 0.1762], ["N", 0.6667, 0.3333, 0.1762], ["N", 0.8333, 0.6667, 0.1762], ["N", 0.8333, 0.1667, 0.1762], ["Ga", 0.0, 0.5, 0.2171], ["Ga", 0.1667, 0.8333, 0.2171], ["Ga", 0.0, 0.0, 0.2171], ["Ga", 0.1667, 0.3333, 0.2171], ["Ga", 0.3333, 0.6667, 0.2171], ["Ga", 0.3333, 0.1667, 0.2171], ["Ga", 0.5, 0.5, 0.2171], ["Ga", 0.6667, 0.8333, 0.2171], ["Ga", 0.5, 0.0, 0.2171], ["Ga", 0.6667, 0.3333, 0.2171], ["Ga", 0.8333, 0.6667, 0.2171], ["Ga", 0.8333, 0.1667, 0.2171], ["N", 0.1667, 0.6667, 0.2305], ["N", 0.3333, 1.0, 0.2305], ["N", 0.1667, 0.1667, 0.2305], ["N", 0.3333, 0.5, 0.2305], ["N", 0.5, 0.8333, 0.2305], ["N", 0.5, 0.3333, 0.2305], ["N", 0.6667, 0.6667, 0.2305], ["N", 0.8333, 1.0, 0.2305], ["N", 0.6667, 0.1667, 0.2305], ["N", 0.8333, 0.5, 0.2305], ["N", 0.0, 0.8333, 0.2305], ["N", 1.0, 0.3333, 0.2305], ["H", 0.3333, 1.0, 0.2518], ["H", 0.1667, 0.1667, 0.2518], ["H", 0.3333, 0.5, 0.2518], ["H", 0.5, 0.8333, 0.2518], ["H", 0.6667, 0.6667, 0.2518], ["H", 0.6667, 0.1667, 0.2518], ["H", 0.8333, 0.5, 0.2518], ["H", 0.0, 0.8333, 0.2518], ["H", 1.0, 0.3333, 0.2518], ["In", 0.4018, 0.7432, 0.7099], ["In", 0.0547, 0.4174, 0.6943], ["In", 0.1986, 0.5345, 0.8497], ["O", 0.3357, 0.6621, 0.9609], ["O", 0.5432, 0.2475, 0.6842], ["O", 0.2409, 0.0879, 0.6854], ["O", 0.9056, 0.9131, 0.6844], ["O", 0.955, 0.7334, 0.8469], ["O", 0.4637, 0.6796, 0.7459], ["O", 0.5073, 0.9828, 0.9605], ["O", 0.833, 0.1649, 0.9615], ["O", 0.4924, 0.4903, 0.626], ["O", 0.9073, 0.0551, 0.738], ["In", 0.3989, 0.3273, 0.9387], ["In", 0.2638, 0.9222, 0.7045], ["In", 0.0489, 0.6961, 0.8811], ["In", 0.1719, 0.493, 0.9362], ["O", 0.5107, 0.8164, 0.9145], ["O", 0.7378, 0.0503, 0.6746], ["O", 0.0278, 0.7538, 0.7776], ["In", 0.509, 0.1216, 0.8856], ["O", 0.8694, 0.3852, 0.6782], ["In", 0.0787, 0.0985, 0.7093], ["In", 0.7181, 0.966, 0.8172], ["In", 0.6724, 0.0044, 0.935], ["O", 0.854, 0.0237, 0.9122], ["O", 0.4465, 0.1268, 0.8452], ["O", 0.4949, 0.0109, 0.6248], ["In", 0.9055, 0.2356, 0.7559], ["O", 0.2406, 0.7601, 0.7329], ["O", 0.1594, 0.3344, 0.6266], ["O", 0.5112, 0.5022, 0.9635], ["O", 0.3427, 0.475, 0.9184], ["O", 0.4101, 0.5142, 0.7908], ["In", 0.9964, 0.6641, 0.942], ["In", 0.5598, 0.9076, 0.6491], ["In", 0.0668, 0.593, 0.7553], ["O", 0.2424, 0.5738, 0.6791], ["O", 0.2404, 0.2581, 0.7333], ["O", 0.4095, 0.9186, 0.7823], ["O", 0.3856, 0.0725, 0.7369], ["In", 0.8117, 0.799, 0.6474], ["O", 0.4979, 0.3221, 0.9006], ["O", 0.008, 0.9955, 0.9597], ["O", 0.7363, 0.104, 0.7846], ["O", 0.8191, 0.1784, 0.6227], ["In", 0.597, 0.5781, 0.6988], ["O", 0.8434, 0.687, 0.9615], ["O", 0.6749, 0.8377, 0.6257], ["O", 0.7192, 0.245, 0.7359], ["O", 0.0947, 0.7905, 0.6762], ["In", 0.7397, 0.437, 0.7555], ["In", 0.4091, 0.2576, 0.7146], ["O", 0.3986, 0.2524, 0.791], ["O", 0.1957, 0.1874, 0.9149], ["O", 0.9025, 0.5727, 0.7296], ["O", 0.9946, 0.9992, 0.6275], ["O", 0.5695, 0.7429, 0.6848], ["O", 0.9991, 0.4952, 0.9622], ["O", 0.0771, 0.9182, 0.7308], ["O", 0.503, 0.8048, 0.8197], ["O", 0.1588, 0.6596, 0.9155], ["In", 0.4048, 0.9216, 0.8329], ["O", 0.8594, 0.6771, 0.6231], ["O", 0.3794, 0.8625, 0.6766], ["O", 0.7674, 0.8232, 0.7917], ["O", 0.8181, 0.1549, 0.8413], ["O", 0.739, 0.8481, 0.8501], ["In", 0.5645, 0.0572, 0.7561], ["In", 0.0714, 0.6948, 0.8173], ["In", 0.6026, 0.6262, 0.7641], ["In", 0.2378, 0.2919, 0.7756], ["O", 0.3288, 0.153, 0.9629], ["O", 0.5715, 0.4498, 0.7346], ["In", 0.8929, 0.1944, 0.8814], ["In", 0.964, 0.1693, 0.6448], ["In", 0.7402, 0.9199, 0.7088], ["O", 0.6894, 0.5378, 0.791], ["O", 0.9955, 0.4949, 0.8403], ["O", 0.6688, 0.6814, 0.9077], ["In", 0.0182, 0.1724, 0.9394], ["O", 0.6657, 0.3399, 0.96], ["O", 0.6421, 0.5263, 0.8494], ["O", 0.7032, 0.1754, 0.9059], ["O", 0.0511, 0.2343, 0.6832], ["O", 0.3551, 0.6784, 0.6267], ["O", 0.1297, 0.0559, 0.7845], ["In", 0.2052, 0.7117, 0.649], ["O", 0.1803, 0.6127, 0.7942], ["O", 0.2243, 0.9142, 0.8162], ["In", 0.7785, 0.7082, 0.8274], ["In", 0.9291, 0.7407, 0.7059], ["O", 0.0294, 0.5371, 0.6275], ["In", 0.3307, 0.494, 0.6484], ["In", 0.2705, 0.1136, 0.8235], ["O", 0.2217, 0.7357, 0.8547], ["In", 0.8462, 0.5068, 0.6468], ["O", 0.3231, 0.1673, 0.6249], ["In", 0.842, 0.8332, 0.9312], ["In", 0.1882, 0.0063, 0.933], ["In", 0.6941, 0.1972, 0.6915], ["In", 0.8154, 0.3377, 0.9362], ["O", 0.0174, 0.826, 0.9126], ["O", 0.0652, 0.4167, 0.7364], ["O", 0.1824, 0.8485, 0.6225], ["O", 0.3108, 0.2953, 0.842], ["O", 0.4206, 0.4118, 0.6798], ["In", 0.2902, 0.3492, 0.8816], ["O", 0.5399, 0.9588, 0.8664], ["O", 0.8865, 0.414, 0.7795], ["In", 0.6774, 0.511, 0.8911], ["O", 0.1782, 0.8365, 0.9614], ["In", 0.4965, 0.4216, 0.8183], ["In", 0.9224, 0.3218, 0.8146], ["In", 0.5479, 0.7745, 0.8709], ["In", 0.2329, 0.94, 0.7693], ["In", 0.491, 0.3159, 0.6472], ["O", 0.169, 0.3366, 0.9636], ["O", 0.0495, 0.2736, 0.7895], ["O", 0.5779, 0.9533, 0.7219], ["In", 0.9407, 0.9033, 0.7649], ["O", 0.1011, 0.3325, 0.8675], ["O", 0.7544, 0.7472, 0.7313], ["In", 0.5121, 0.6556, 0.9382], ["O", 0.337, 0.9867, 0.9097], ["O", 0.6714, 0.3572, 0.6256], ["O", 0.8629, 0.5266, 0.9065], ["O", 0.7706, 0.6173, 0.675], ["O", 0.9878, 0.3271, 0.9177], ["In", 0.1688, 0.9927, 0.6464], ["In", 0.3441, 0.8343, 0.9344], ["O", 0.6823, 0.8364, 0.96], ["O", 0.3898, 0.5692, 0.8627], ["In", 0.3868, 0.7046, 0.7838]]}, "structure_after_r2scan": {"lattice_angstrom": [[9.567, 5.524, 0.0], [-9.567, 5.524, 0.0], [0.0, 0.0, 47.851]], "sites_fractional": [["Ga", 0.0066, 0.5044, 0.5879], ["Ga", 0.171, 0.8362, 0.5847], ["Ga", 0.9995, 0.0001, 0.5862], ["Ga", 0.1676, 0.3355, 0.5871], ["Ga", 0.3393, 0.6712, 0.5872], ["Ga", 0.3333, 0.1668, 0.5858], ["Ga", 0.5021, 0.5009, 0.5871], ["Ga", 0.6682, 0.8353, 0.5868], ["Ga", 0.5012, 0.0045, 0.5875], ["Ga", 0.669, 0.3346, 0.5867], ["Ga", 0.8374, 0.6675, 0.5851], ["Ga", 0.8309, 0.1696, 0.5858], ["N", 0.1719, 0.6687, 0.5732], ["N", 0.3355, 0.0034, 0.5721], ["N", 0.1656, 0.1676, 0.5734], ["N", 0.3353, 0.5022, 0.5738], ["N", 0.5033, 0.8367, 0.5734], ["N", 0.5013, 0.3345, 0.5733], ["N", 0.6685, 0.6678, 0.5735], ["N", 0.8347, 0.0013, 0.5732], ["N", 0.6657, 0.1694, 0.5724], ["N", 0.838, 0.5005, 0.5733], ["N", 0.0028, 0.8367, 0.5726], ["N", 0.0026, 0.3372, 0.5734], ["Ga", 0.1673, 0.6663, 0.5324], ["Ga", 0.3344, 0.0008, 0.5319], ["Ga", 0.1664, 0.1669, 0.5323], ["Ga", 0.3335, 0.5004, 0.5327], ["Ga", 0.5003, 0.834, 0.5326], ["Ga", 0.5004, 0.3335, 0.5324], ["Ga", 0.6665, 0.6668, 0.5324], ["Ga", 0.8334, 0.0001, 0.5323], ["Ga", 0.666, 0.1669, 0.5322], ["Ga", 0.8341, 0.4994, 0.5324], ["Ga", 0.0005, 0.8342, 0.5319], ["Ga", 0.0005, 0.3343, 0.5326], ["N", 0.0, 0.5, 0.5187], ["N", 0.1667, 0.8333, 0.5187], ["N", 0.0, 0.0, 0.5187], ["N", 0.1667, 0.3333, 0.5187], ["N", 0.3333, 0.6667, 0.5187], ["N", 0.3333, 0.1667, 0.5187], ["N", 0.5, 0.5, 0.5187], ["N", 0.6667, 0.8333, 0.5187], ["N", 0.5, 0.0, 0.5187], ["N", 0.6667, 0.3333, 0.5187], ["N", 0.8333, 0.6667, 0.5187], ["N", 0.8333, 0.1667, 0.5187], ["Ga", 0.0, 0.5, 0.4778], ["Ga", 0.1667, 0.8333, 0.4778], ["Ga", 0.0, 0.0, 0.4778], ["Ga", 0.1667, 0.3333, 0.4778], ["Ga", 0.3333, 0.6667, 0.4778], ["Ga", 0.3333, 0.1667, 0.4778], ["Ga", 0.5, 0.5, 0.4778], ["Ga", 0.6667, 0.8333, 0.4778], ["Ga", 0.5, 0.0, 0.4778], ["Ga", 0.6667, 0.3333, 0.4778], ["Ga", 0.8333, 0.6667, 0.4778], ["Ga", 0.8333, 0.1667, 0.4778], ["N", 0.1667, 0.6667, 0.4644], ["N", 0.3333, 1.0, 0.4644], ["N", 0.1667, 0.1667, 0.4644], ["N", 0.3333, 0.5, 0.4644], ["N", 0.5, 0.8333, 0.4644], ["N", 0.5, 0.3333, 0.4644], ["N", 0.6667, 0.6667, 0.4644], ["N", 0.8333, 1.0, 0.4644], ["N", 0.6667, 0.1667, 0.4644], ["N", 0.8333, 0.5, 0.4644], ["N", 0.0, 0.8333, 0.4644], ["N", 1.0, 0.3333, 0.4644], ["Ga", 0.1667, 0.6667, 0.4235], ["Ga", 0.3333, 1.0, 0.4235], ["Ga", 0.1667, 0.1667, 0.4235], ["Ga", 0.3333, 0.5, 0.4235], ["Ga", 0.5, 0.8333, 0.4235], ["Ga", 0.5, 0.3333, 0.4235], ["Ga", 0.6667, 0.6667, 0.4235], ["Ga", 0.8333, 1.0, 0.4235], ["Ga", 0.6667, 0.1667, 0.4235], ["Ga", 0.8333, 0.5, 0.4235], ["Ga", 0.0, 0.8333, 0.4235], ["Ga", 1.0, 0.3333, 0.4235], ["N", 0.0, 0.5, 0.4101], ["N", 0.1667, 0.8333, 0.4101], ["N", 0.0, 0.0, 0.4101], ["N", 0.1667, 0.3333, 0.4101], ["N", 0.3333, 0.6667, 0.4101], ["N", 0.3333, 0.1667, 0.4101], ["N", 0.5, 0.5, 0.4101], ["N", 0.6667, 0.8333, 0.4101], ["N", 0.5, 0.0, 0.4101], ["N", 0.6667, 0.3333, 0.4101], ["N", 0.8333, 0.6667, 0.4101], ["N", 0.8333, 0.1667, 0.4101], ["Ga", 0.0, 0.5, 0.3692], ["Ga", 0.1667, 0.8333, 0.3692], ["Ga", 0.0, 0.0, 0.3692], ["Ga", 0.1667, 0.3333, 0.3692], ["Ga", 0.3333, 0.6667, 0.3692], ["Ga", 0.3333, 0.1667, 0.3692], ["Ga", 0.5, 0.5, 0.3692], ["Ga", 0.6667, 0.8333, 0.3692], ["Ga", 0.5, 0.0, 0.3692], ["Ga", 0.6667, 0.3333, 0.3692], ["Ga", 0.8333, 0.6667, 0.3692], ["Ga", 0.8333, 0.1667, 0.3692], ["N", 0.1667, 0.6667, 0.3559], ["N", 0.3333, 1.0, 0.3559], ["N", 0.1667, 0.1667, 0.3559], ["N", 0.3333, 0.5, 0.3559], ["N", 0.5, 0.8333, 0.3559], ["N", 0.5, 0.3333, 0.3559], ["N", 0.6667, 0.6667, 0.3559], ["N", 0.8333, 1.0, 0.3559], ["N", 0.6667, 0.1667, 0.3559], ["N", 0.8333, 0.5, 0.3559], ["N", 0.0, 0.8333, 0.3559], ["N", 1.0, 0.3333, 0.3559], ["H", 0.3333, 1.0, 0.3346], ["H", 0.1667, 0.1667, 0.3346], ["H", 0.3333, 0.5, 0.3346], ["H", 0.5, 0.8333, 0.3346], ["H", 0.6667, 0.6667, 0.3346], ["H", 0.6667, 0.1667, 0.3346], ["H", 0.8333, 0.5, 0.3346], ["H", 0.0, 0.8333, 0.3346], ["H", 1.0, 0.3333, 0.3346], ["Ga", 0.9971, 0.4971, 0.0013], ["Ga", 0.1685, 0.8343, 0.0005], ["Ga", 0.0008, 0.9976, 0.9992], ["Ga", 0.1662, 0.3324, 0.0013], ["Ga", 0.3331, 0.6652, 0.0002], ["Ga", 0.3328, 0.164, 0.0003], ["Ga", 0.5, 0.4976, 0.001], ["Ga", 0.6679, 0.8328, 0.9993], ["Ga", 0.5009, 0.9994, 0.9987], ["Ga", 0.6651, 0.333, 0.9978], ["Ga", 0.8306, 0.6667, 0.9999], ["Ga", 0.8307, 0.1655, 0.0001], ["N", 0.1663, 0.6655, 0.0132], ["N", 0.3352, 0.9987, 0.0133], ["N", 0.1651, 0.1641, 0.0134], ["N", 0.333, 0.4995, 0.0138], ["N", 0.5009, 0.8321, 0.0128], ["N", 0.4992, 0.3307, 0.0133], ["N", 0.6657, 0.6669, 0.0135], ["N", 0.8345, 0.9992, 0.0126], ["N", 0.6651, 0.1661, 0.0129], ["N", 0.8316, 0.5002, 0.0131], ["N", 0.0007, 0.833, 0.0133], ["N", 0.9978, 0.3312, 0.0138], ["Ga", 0.1668, 0.6666, 0.0542], ["Ga", 0.3342, 0.0, 0.0541], ["Ga", 0.1663, 0.166, 0.0542], ["Ga", 0.3335, 0.5002, 0.0544], ["Ga", 0.5004, 0.8335, 0.0538], ["Ga", 0.5004, 0.3328, 0.054], ["Ga", 0.6668, 0.6671, 0.0542], ["Ga", 0.8337, 0.9999, 0.0538], ["Ga", 0.6661, 0.1668, 0.0537], ["Ga", 0.8324, 0.4998, 0.0539], ["Ga", 0.0, 0.8335, 0.0541], ["Ga", 0.9994, 0.3328, 0.0545], ["N", 0.0, 0.5, 0.0677], ["N", 0.1667, 0.8333, 0.0677], ["N", 0.0, 0.0, 0.0677], ["N", 0.1667, 0.3333, 0.0677], ["N", 0.3333, 0.6667, 0.0677], ["N", 0.3333, 0.1667, 0.0677], ["N", 0.5, 0.5, 0.0677], ["N", 0.6667, 0.8333, 0.0677], ["N", 0.5, 0.0, 0.0677], ["N", 0.6667, 0.3333, 0.0677], ["N", 0.8333, 0.6667, 0.0677], ["N", 0.8333, 0.1667, 0.0677], ["Ga", 0.0, 0.5, 0.1086], ["Ga", 0.1667, 0.8333, 0.1086], ["Ga", 0.0, 0.0, 0.1086], ["Ga", 0.1667, 0.3333, 0.1086], ["Ga", 0.3333, 0.6667, 0.1086], ["Ga", 0.3333, 0.1667, 0.1086], ["Ga", 0.5, 0.5, 0.1086], ["Ga", 0.6667, 0.8333, 0.1086], ["Ga", 0.5, 0.0, 0.1086], ["Ga", 0.6667, 0.3333, 0.1086], ["Ga", 0.8333, 0.6667, 0.1086], ["Ga", 0.8333, 0.1667, 0.1086], ["N", 0.1667, 0.6667, 0.1219], ["N", 0.3333, 1.0, 0.1219], ["N", 0.1667, 0.1667, 0.1219], ["N", 0.3333, 0.5, 0.1219], ["N", 0.5, 0.8333, 0.1219], ["N", 0.5, 0.3333, 0.1219], ["N", 0.6667, 0.6667, 0.1219], ["N", 0.8333, 1.0, 0.1219], ["N", 0.6667, 0.1667, 0.1219], ["N", 0.8333, 0.5, 0.1219], ["N", 0.0, 0.8333, 0.1219], ["N", 1.0, 0.3333, 0.1219], ["Ga", 0.1667, 0.6667, 0.1628], ["Ga", 0.3333, 1.0, 0.1628], ["Ga", 0.1667, 0.1667, 0.1628], ["Ga", 0.3333, 0.5, 0.1628], ["Ga", 0.5, 0.8333, 0.1628], ["Ga", 0.5, 0.3333, 0.1628], ["Ga", 0.6667, 0.6667, 0.1628], ["Ga", 0.8333, 1.0, 0.1628], ["Ga", 0.6667, 0.1667, 0.1628], ["Ga", 0.8333, 0.5, 0.1628], ["Ga", 0.0, 0.8333, 0.1628], ["Ga", 1.0, 0.3333, 0.1628], ["N", 0.0, 0.5, 0.1762], ["N", 0.1667, 0.8333, 0.1762], ["N", 0.0, 0.0, 0.1762], ["N", 0.1667, 0.3333, 0.1762], ["N", 0.3333, 0.6667, 0.1762], ["N", 0.3333, 0.1667, 0.1762], ["N", 0.5, 0.5, 0.1762], ["N", 0.6667, 0.8333, 0.1762], ["N", 0.5, 0.0, 0.1762], ["N", 0.6667, 0.3333, 0.1762], ["N", 0.8333, 0.6667, 0.1762], ["N", 0.8333, 0.1667, 0.1762], ["Ga", 0.0, 0.5, 0.2171], ["Ga", 0.1667, 0.8333, 0.2171], ["Ga", 0.0, 0.0, 0.2171], ["Ga", 0.1667, 0.3333, 0.2171], ["Ga", 0.3333, 0.6667, 0.2171], ["Ga", 0.3333, 0.1667, 0.2171], ["Ga", 0.5, 0.5, 0.2171], ["Ga", 0.6667, 0.8333, 0.2171], ["Ga", 0.5, 0.0, 0.2171], ["Ga", 0.6667, 0.3333, 0.2171], ["Ga", 0.8333, 0.6667, 0.2171], ["Ga", 0.8333, 0.1667, 0.2171], ["N", 0.1667, 0.6667, 0.2305], ["N", 0.3333, 1.0, 0.2305], ["N", 0.1667, 0.1667, 0.2305], ["N", 0.3333, 0.5, 0.2305], ["N", 0.5, 0.8333, 0.2305], ["N", 0.5, 0.3333, 0.2305], ["N", 0.6667, 0.6667, 0.2305], ["N", 0.8333, 1.0, 0.2305], ["N", 0.6667, 0.1667, 0.2305], ["N", 0.8333, 0.5, 0.2305], ["N", 0.0, 0.8333, 0.2305], ["N", 1.0, 0.3333, 0.2305], ["H", 0.3333, 1.0, 0.2518], ["H", 0.1667, 0.1667, 0.2518], ["H", 0.3333, 0.5, 0.2518], ["H", 0.5, 0.8333, 0.2518], ["H", 0.6667, 0.6667, 0.2518], ["H", 0.6667, 0.1667, 0.2518], ["H", 0.8333, 0.5, 0.2518], ["H", 0.0, 0.8333, 0.2518], ["H", 1.0, 0.3333, 0.2518], ["In", 0.3821, 0.7192, 0.71], ["In", 0.0454, 0.4035, 0.6956], ["In", 0.1816, 0.5354, 0.8457], ["O", 0.3294, 0.6603, 0.9607], ["O", 0.5295, 0.2357, 0.6836], ["O", 0.223, 0.0681, 0.6861], ["O", 0.8872, 0.8964, 0.6858], ["O", 0.9375, 0.7331, 0.8481], ["O", 0.4331, 0.6451, 0.7463], ["O", 0.5001, 0.9817, 0.9603], ["O", 0.8271, 0.163, 0.9611], ["O", 0.4905, 0.4872, 0.6257], ["O", 0.8872, 0.0389, 0.7382], ["In", 0.3835, 0.3238, 0.9375], ["In", 0.2413, 0.8977, 0.7053], ["In", 0.0334, 0.6886, 0.8816], ["In", 0.1634, 0.4916, 0.9365], ["O", 0.4999, 0.8134, 0.9142], ["O", 0.7134, 0.0346, 0.6764], ["O", 0.0135, 0.7357, 0.7772], ["In", 0.4947, 0.1191, 0.8855], ["O", 0.8646, 0.3787, 0.6779], ["In", 0.059, 0.0792, 0.7098], ["In", 0.6951, 0.9535, 0.8177], ["In", 0.6638, 0.0012, 0.935], ["O", 0.8433, 0.0191, 0.9116], ["O", 0.4251, 0.1213, 0.845], ["O", 0.4922, 0.0087, 0.6249], ["In", 0.8822, 0.216, 0.7574], ["O", 0.2162, 0.7288, 0.7319], ["O", 0.1602, 0.3328, 0.6261], ["O", 0.5002, 0.4968, 0.9627], ["O", 0.332, 0.4733, 0.9172], ["O", 0.3907, 0.4923, 0.7919], ["In", 0.9889, 0.6612, 0.9424], ["In", 0.5445, 0.8948, 0.6493], ["In", 0.0463, 0.5737, 0.7565], ["O", 0.2306, 0.5573, 0.679], ["O", 0.2227, 0.2383, 0.7336], ["O", 0.3803, 0.8983, 0.782], ["O", 0.3655, 0.0538, 0.7365], ["In", 0.8042, 0.7926, 0.6477], ["O", 0.4928, 0.3112, 0.9015], ["O", 0.0005, 0.9933, 0.9592], ["O", 0.7083, 0.0762, 0.7833], ["O", 0.8172, 0.1696, 0.6232], ["In", 0.5821, 0.5614, 0.6991], ["O", 0.8361, 0.6839, 0.9616], ["O", 0.6676, 0.8317, 0.626], ["O", 0.6972, 0.2241, 0.7356], ["O", 0.074, 0.7658, 0.6768], ["In", 0.7183, 0.4136, 0.7559], ["In", 0.39, 0.2392, 0.7135], ["O", 0.3687, 0.2239, 0.7915], ["O", 0.1821, 0.184, 0.9132], ["O", 0.881, 0.5517, 0.7303], ["O", 0.9922, 0.9936, 0.6275], ["O", 0.552, 0.7235, 0.6848], ["O", 0.9933, 0.4919, 0.962], ["O", 0.0577, 0.9, 0.7315], ["O", 0.4803, 0.7942, 0.8199], ["O", 0.1501, 0.6572, 0.9155], ["In", 0.3839, 0.916, 0.8323], ["O", 0.8541, 0.6732, 0.6233], ["O", 0.363, 0.8468, 0.677], ["O", 0.7432, 0.8006, 0.7933], ["O", 0.7977, 0.1436, 0.8408], ["O", 0.7144, 0.84, 0.8514], ["In", 0.5393, 0.0347, 0.7557], ["In", 0.0483, 0.6885, 0.8179], ["In", 0.578, 0.5995, 0.7646], ["In", 0.2169, 0.2761, 0.7759], ["O", 0.319, 0.1515, 0.9621], ["O", 0.5524, 0.4292, 0.7341], ["In", 0.8743, 0.1858, 0.881], ["In", 0.9705, 0.1691, 0.6437], ["In", 0.72, 0.9033, 0.7093], ["O", 0.6645, 0.5078, 0.7904], ["O", 0.9698, 0.4926, 0.8407], ["O", 0.659, 0.6741, 0.9082], ["In", 0.0081, 0.169, 0.9391], ["O", 0.6635, 0.3378, 0.9601], ["O", 0.6237, 0.5101, 0.8499], ["O", 0.693, 0.1708, 0.9052], ["O", 0.0371, 0.2189, 0.6837], ["O", 0.3511, 0.6756, 0.6269], ["O", 0.0977, 0.038, 0.7849], ["In", 0.1931, 0.6984, 0.6493], ["O", 0.1635, 0.5924, 0.7982], ["O", 0.201, 0.906, 0.8162], ["In", 0.7547, 0.6993, 0.8305], ["In", 0.9109, 0.7212, 0.7068], ["O", 0.0229, 0.5299, 0.627], ["In", 0.33, 0.4916, 0.6483], ["In", 0.239, 0.0994, 0.8257], ["O", 0.2034, 0.7331, 0.8545], ["In", 0.8434, 0.5046, 0.647], ["O", 0.3201, 0.1639, 0.6246], ["In", 0.8321, 0.8287, 0.9314], ["In", 0.1773, 0.0033, 0.9328], ["In", 0.6867, 0.1951, 0.6905], ["In", 0.8097, 0.3341, 0.9357], ["O", 0.0065, 0.8221, 0.9125], ["O", 0.0445, 0.3967, 0.7377], ["O", 0.1783, 0.841, 0.6229], ["O", 0.2922, 0.2872, 0.8424], ["O", 0.4074, 0.398, 0.6793], ["In", 0.2607, 0.3492, 0.8804], ["O", 0.5212, 0.9557, 0.8654], ["O", 0.8673, 0.3931, 0.7801], ["In", 0.665, 0.5025, 0.8922], ["O", 0.1706, 0.8349, 0.9614], ["In", 0.4809, 0.3955, 0.8184], ["In", 0.9163, 0.3174, 0.8167], ["In", 0.5211, 0.7685, 0.8711], ["In", 0.2122, 0.9363, 0.7702], ["In", 0.4892, 0.3132, 0.6465], ["O", 0.1629, 0.3333, 0.9629], ["O", 0.0301, 0.2586, 0.7903], ["O", 0.5515, 0.9162, 0.7247], ["In", 0.9122, 0.8834, 0.765], ["O", 0.0748, 0.3264, 0.8623], ["O", 0.7363, 0.73, 0.7329], ["In", 0.5031, 0.6527, 0.9381], ["O", 0.324, 0.981, 0.9094], ["O", 0.67, 0.3534, 0.6255], ["O", 0.8542, 0.5216, 0.9064], ["O", 0.7556, 0.6036, 0.6751], ["O", 0.9829, 0.3247, 0.9162], ["In", 0.1685, 0.989, 0.6458], ["In", 0.3346, 0.8324, 0.9347], ["O", 0.6742, 0.8336, 0.9597], ["O", 0.3647, 0.5642, 0.8621], ["In", 0.3678, 0.6873, 0.7842]]}, "definitions": "The barrier for holes is the channel's valence edge less the insulator's, and that for electrons is the insulator's conduction edge less the channel's. By our own rule, the glass's valence edge passes over one filled level for every 20 anions, which in oxides usually puts it 0.2 to 0.7 eV under the highest, and with nitrogen can put it further. Its conduction edge passes over up to as many empty levels that are spread over fewer than ten atoms.", "run_times": ["r²SCAN and HSE06 on the channel's crystal (4 atoms): 11 s on 16 vCPUs (Intel Xeon).", "melt, quench and vibrations of the glass with PET-MAD, 6 runs (115 atoms): 1,498 to 3,510 s each on 4 vCPUs (AMD EPYC, Intel Xeon).", "r²SCAN relaxation of the glass in the DFT code, 6 runs (115 atoms): 99 to 531 s each on 16 vCPUs (AMD EPYC, Intel Xeon).", "levels of the glass in the DFT code, once with HSE06 and twice with dielectric-dependent PBE0, 6 runs (115 atoms): 359 to 813 s each on 16 vCPUs (AMD EPYC, Intel Xeon).", "melt and quench of the insulator on the channel with PET-MAD, 10 runs (302 atoms): 942 to 2,006 s each on 16 vCPUs (AMD EPYC, Intel Xeon).", "r²SCAN relaxation of the stack in the DFT code, 10 runs (392 atoms): 394 to 860 s each on 16 vCPUs (AMD EPYC, Intel Xeon)."]}